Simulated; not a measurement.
{"formula": "Ti5MoIn2", "space_group": "I4/mmm", "property": "electric field gradients and quadrupole couplings", "method": {"name": "r²SCAN", "program": "dft", "known_error": "In our tests on 74 crystals, none a known magnet or with a U, 83 quadrupole couplings lay typically 10% from the measured ones, but small ones can be far off, and in four salts with nearly degenerate d orbitals Fe's Mössbauer splittings were mostly 1.6 to 3 times too large."}, "notes": ["The gradients are for atoms at rest. Vzz is the tensor's principal value of largest size. A coupling is the size of eQVzz/h, for the isotope's tabulated quadrupole moment Q (Stone, IAEA, INDC(NDS)-0833, 2021). A site's number counts its element's sites in the structure's order.", "Spin–orbit coupling is left out, which can move the gradients at and beside In. In our tests it moved some heavy elements' by next to nothing, and Bi's in Bi₂Se₃ by over half.", "The gradients are those of the magnetic state, whose order, uneven filling of the orbitals or slight distortion can give a site a gradient or an asymmetry that the structure's symmetry forbids. Where it makes a site's atoms differ, the largest is given. An NQR line leaves out the hyperfine field of that order, which would split it.", "The remaining notes are on the crystal's structure and ground state.", "r²SCAN can give a metal moments that are too large, or that the real one lacks, and can choose the wrong order."], "caution": "Some of these results are doubtful; see the notes after them.", "values": {"sites": {"Ti1": {"Vzz_1e21_V_per_m2": 4.82, "asymmetry": 0.01, "isotope": "49Ti", "quadrupole_coupling_size_MHz": 28.8, "highest_NQR_line_MHz": 6.17}, "Ti2": {"Vzz_1e21_V_per_m2": -1.58, "asymmetry": 0.69, "isotope": "49Ti", "quadrupole_coupling_size_MHz": 9.42, "highest_NQR_line_MHz": 1.92}, "Mo": {"Vzz_1e21_V_per_m2": 9.48, "asymmetry": 0.01, "isotope": "95Mo", "quadrupole_coupling_size_MHz": 5.04, "highest_NQR_line_MHz": 1.51}, "In": {"Vzz_1e21_V_per_m2": -8.16, "asymmetry": 0.02, "Vzz_axis": "along c (along its bonds to Mo and Ti)", "isotope": "115In", "quadrupole_coupling_size_MHz": 152, "highest_NQR_line_MHz": 25.4}}}, "structure": {"cell": {"a": 4.698, "c": 12.886}, "sites": [["Ti", "2a", 0, 0, 0], ["Ti", "8g", 0, 0.5, 0.1127], ["Mo", "2b", 0, 0, 0.5], ["In", "4e", 0, 0, 0.2506]], "relaxed_in": "r²SCAN", "starting_structure": "a calculated one from the Alexandria database"}, "ground_state": {"method": "r²SCAN", "program": "dft", "energy_above_hull_meV_per_atom": 22, "magnetic_order": "antiferromagnetic"}, "notes_on_the_results": {"notes": ["By Löwdin's projections, In's p orbital along the axis of Vzz holds 1.00 electrons, and the two across it 0.85 each on average. These counts move charge from anions to cations, so they compare only between sites with like neighbours, and to about 0.03 electron. In our tests an imbalance of under 0.2 electron followed the gradient poorly.", "At Ti1, Ti2 and Mo, a coarser mesh of k-points may change the gradient by up to a quarter, or by 0.04 × 10²¹ V/m² where it is small."]}, "run_times": {"this_property": ["r²SCAN single point with electric field gradients, 2 runs (16 atoms, spin-polarised): 29 s (320 k-points) and 54 s (720 k-points) on 16 vCPUs (AMD EPYC).", "r²SCAN single point (16 atoms, 320 k-points, spin-polarised): 45 s on 16 vCPUs (AMD EPYC).", "Together these used 34 vCPU-minutes."]}}